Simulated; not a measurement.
{"formula": "VNiP", "space_group": "Pnma", "property": "a calculation that gave no result", "of": {"calculation": "a search for hops in a learned potential", "settings": {"ion": "Ni", "by": "vacancy"}}, "method": {"name": "a search for hops in a learned potential, for the crystal as relaxed in r²SCAN", "program": "UPET 0.3.1, and the DFT code"}, "caution": "The crystal's structure or ground state is in some doubt; see the notes after the results.", "structure": {"cell": {"a": 5.85, "b": 3.515, "c": 6.807}, "sites": [["V", "4c", 0.0273, 0.25, 0.1686], ["Ni", "4c", 0.1437, 0.25, 0.5649], ["P", "4c", 0.2654, 0.25, 0.8748]], "relaxed_in": "r²SCAN", "starting_structure": "a calculated one from the Materials Project"}, "ground_state": {"method": "r²SCAN", "program": "dft", "energy_above_hull_meV_per_atom": 0, "magnetic_order": "antiferromagnetic"}, "notes_on_the_results": {"notes": ["No barrier is given for Ni by vacancies, since the lowest path that was found between Ni's own sites needs a hop of 2.59 Å, while P's lie 2.23 Å from them, so that a cycle of jumps through those, which isn't tried, may be lower. So DFT had no sound path to calculate. The search ran in the learned potential PET-OMat, in a supercell of 96 atoms that repeats every 9.1 Å, with the crystal's lattice held. The vacancy and its saddles were then relaxed again in a cell of 288 atoms (14.1 Å), whose energies are given. Energies are counted from the vacancy's lowest form. The lowest hops are one of 2.59 Å, with its saddle at 2.09 eV; one of 3.51 Å along b, at 3.95 eV; one of 3.86 Å in the ac plane, at 4.17 eV. Of 7 candidate hops, 3 were followed to a saddle. The search dropped 4 of the 7 beforehand, for lying over about 5 eV halfway or for sliding to another resting place. As the potential relaxes them, without DFT, the hops that it followed to a saddle cross the crystal along b at 2.09 eV, which fails a check and may be far off. That figure doesn't count as a value. Every barrier, place, length and energy here, but the perfect crystal's, comes from structures that the learned potential relaxed and DFT didn't. Within one search, any second potential only recalculates the energies, with no atom moved, and its figures aren't given here.", "The remaining notes are on the crystal's structure and ground state.", "Only some starts reach its moments, and DFT often gives such a metal moments that the real one lacks, so this one's may not be real."]}, "run_times": {"this_calculation": ["The learned potential PET-OMat, relaxations and nudged elastic bands for a vacancy's hops, then single points of the smaller cell in MACE-MPA-0 (95 atoms, at least 3 paths, minima and saddles relaxed again with 287 atoms): 7.9 min on 16 vCPUs (AMD EPYC)."]}}